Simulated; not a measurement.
{"formula": "Al3(PO4)2F3·7H2O", "space_group": "P-1", "property": "band gap", "method": {"name": "HSE06, without phonons or spin–orbit coupling, but for the values that name the coupling", "program": "dft"}, "notes": ["HSE06's band edges were sought on its k-mesh, at points where the ground state's bands lie at or near their edges, and where its own levels pointed to a narrower gap. So a place that symmetry doesn't fix is usually taken from those bands, and is only rough.", "Coordinates of k are in the reciprocal axes of the conventional cell."], "values": {"band_gap_eV": 7.27, "gap_type": "indirect", "valence_top_at": "near k = (−0.33, 0.46, 0.25)", "conduction_bottom_at": "Γ", "least_direct_gap_eV": 7.34, "least_direct_gap_at": "Γ", "band_gap_with_spin_orbit_eV": 7.27}, "structure": {"cell": {"a": 6.973, "b": 9.216, "c": 10.093, "alpha": 95.82, "beta": 98, "gamma": 100.45}, "sites": [["Al", "2i", 0.1204, 0.1856, 0.3503], ["Al", "2i", 0.206, 0.7266, 0.125], ["Al", "2i", 0.3217, 0.0545, 0.7948], ["H", "2i", 0.1215, 0.4095, 0.0206], ["H", "2i", 0.1388, 0.2515, 0.9513], ["H", "2i", 0.1597, 0.4602, 0.41], ["H", "2i", 0.1449, 0.4356, 0.2523], ["H", "2i", 0.1874, 0.6581, 0.5474], ["H", "2i", 0.2988, 0.6043, 0.8995], ["H", "2i", 0.2957, 0.3812, 0.7832], ["H", "2i", 0.2952, 0.5527, 0.6352], ["H", "2i", 0.3105, 0.9952, 0.5354], ["H", "2i", 0.3238, 0.779, 0.907], ["H", "2i", 0.3679, 0.2534, 0.57], ["H", "2i", 0.4744, 0.9185, 0.6112], ["H", "2i", 0.5019, 0.3222, 0.4652], ["H", "2i", 0.4907, 0.5253, 0.19], ["P", "2i", 0.0349, 0.8358, 0.3722], ["P", "2i", 0.3042, 0.0713, 0.1021], ["O", "2i", 0.0159, 0.7763, 0.5076], ["O", "2i", 0.0695, 0.3367, 0.9402], ["O", "2i", 0.1015, 0.3884, 0.3286], ["O", "2i", 0.1484, 0.999, 0.3997], ["O", "2i", 0.151, 0.7391, 0.2984], ["O", "2i", 0.1843, 0.9161, 0.1001], ["O", "2i", 0.1747, 0.1735, 0.705], ["O", "2i", 0.2533, 0.1842, 0.2066], ["O", "2i", 0.2574, 0.6913, 0.9436], ["O", "2i", 0.2664, 0.1241, 0.9622], ["O", "2i", 0.2816, 0.5904, 0.5473], ["O", "2i", 0.3731, 0.2581, 0.4749], ["O", "2i", 0.3712, 0.4817, 0.7858], ["O", "2i", 0.4002, 0.9969, 0.6213], ["O", "2i", 0.4723, 0.9277, 0.8635], ["F", "2i", 0.1126, 0.8962, 0.7599], ["F", "2i", 0.2367, 0.5362, 0.1387], ["F", "2i", 0.4714, 0.7858, 0.1863]], "relaxed_in": "r²SCAN+rVV10", "starting_structure": "a measured one, of the deuterated compound, from the Crystallography Open Database"}, "ground_state": {"method": "r²SCAN+rVV10", "program": "dft", "energy_above_hull_meV_per_atom": 1, "band_gap_eV": 5.93, "magnetic_order": "none"}, "notes_on_the_results": {"notes": ["Spin–orbit coupling doesn't change the gap in r²SCAN on this structure, and so is taken not to change HSE06's."], "on_the_method": {"known_error": "In our tests on 19 crystals other than halides to which it gave over 6 eV, HSE06 missed the measured gap, mostly an edge of absorption, by 0.65 eV on average, and was usually too narrow."}}, "run_times": {"this_property": ["HSE06 single point with band energies (74 atoms, 12 k-points, bands at 7 k-points): 37 s on 32 vCPUs (AMD EPYC).", "r²SCAN single point, 2 runs (74 atoms): 11 s (16 k-points) and 25 s (60 k-points) on 16 vCPUs (AMD EPYC).", "r²SCAN single point with band energies, 2 runs (74 atoms, 16 k-points): 15 s (bands at 30 k-points) and 36 s (bands at 73 k-points) on 16 vCPUs (AMD EPYC).", "r²SCAN+SOC single point with band energies (74 atoms, 16 k-points, with a search for the band edges over many further k-points): 42 s on 16 vCPUs (AMD EPYC).", "Together these used 54 vCPU-minutes.", "Of these, the runs added for a study of the band edges with spin–orbit coupling (methods run: r²SCAN, r²SCAN+SOC) used 34 vCPU-minutes.", "A calculation may also rest on runs that weren't added for it."]}}